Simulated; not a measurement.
{"film": "amorphous In–Zn oxide (In:Zn = 1:3)", "defect": "one added H", "series": "Added H atoms in amorphous In–Zn oxide (In:Zn = 1:3), from site to site", "method": "Plane-wave PAW DFT in our DFT code, at the one k-point (¼, ¼, ¼) and at the film's own fixed lattice. r²SCAN found the structures, with the middle of a smooth cutoff at 330 eV in the searches and then at 540 eV. HSE06, DD-PBE0 and HISS are single points at those structures, at 510 eV. DD-PBE0 has 1/ε∞ = 0.252 of exact exchange, by the film's calculated ε∞, and HISS is a double range-separated hybrid. An even number of electrons was relaxed without spin, and then tested for a lower magnetic state in r²SCAN, but in the hybrids only at saddles with a narrow gap. \"HSE06, relaxed\" is no single point, but has each structure converged again in HSE06. At each charge DFT relaxed starting structures about the site, and for a full shell that stayed there a learned potential proposed more. The lowest form at the site was taken, which needn't be the lowest in the cell. Where hops were searched, it then settled, step by step, into any lower minimum that it reaches with its electrons kept, either over less than 0.2 eV or, if that minimum is no hop away, by a way no higher than its lowest hop. Values are for the settled form unless they say otherwise. H was searched throughout one sphere, of radius 3.5 Å about an O, so its forms lie at different places. At +1 it's a hydroxyl. At −1 it was searched as H⁻ on metal, and separately as a hydroxyl beside two electrons that metals trap within 4.2 Å of the H, and a level takes the lower of those in each method unless it says otherwise. That second search mostly began by drawing two metals together as the O between them made way. It had no learned potential, hops or settling, so how fast its form arises is unknown, and charge 0 wasn't started from it. A hop moves an O or H by over 1.5 Å to another site, or changes what an H is bonded to. It keeps any trapped electrons at every minimum and saddle on its way, and in r²SCAN has a barrier back of at least 0.15 eV. Its barrier is r²SCAN's highest saddle over the start, with no zero-point energy or correction for images. Where it has several, those within 0.1 eV of that one were tested too, and some lower ones, as where its prefactor is large. Its rate adds the waiting time over any of them that lengthens the wait by a quarter or more in some method. An untested one may still be the slowest. A rate is along that one way, and counts no time in any minimum but the start. A hop's end may fall further. A single hop may be undone, so these aren't the activation energies of diffusion. Climbing-image nudged elastic bands (NEBs) ran towards the likeliest neighbouring minima. A saddle was sought at each hump, and any that converged was relaxed down both sides, until saddles, or NEBs with no hump, joined the two ends, or a few rounds had run. The lowest hops found are given, with each sort of end in turn. Rates are from harmonic transition-state theory with quantum modes and no thermal expansion, times Skodje and Truhlar's tunnelling factor for a parabolic barrier. A prefactor is one saddle's rate divided by exp(−barrier/kT), so it includes the zero-point energy, which the barrier leaves out. Every method's rate has r²SCAN's prefactor, in which any other mode within 15 cm⁻¹ of zero counts as 15. The modes are the whole cell's, at the lower cutoff. Structures and charges are r²SCAN's. In, Ga and Zn count as bonded to O within 2.65, 2.35 and 2.5 Å, and to H within 2.45, 2.2 and 2.25. A bond to O is broken or made if it passes that by 0.15 Å on both sides. Coordinates are in Å from the O, the vacant site, the H or the middle of two H.", "film's_making": "The film is modelled by 7 cubic, periodic and stoichiometric cells of 153 atoms, with no surface and no hydrogen of their own. A learned potential cooled each from a melt, at 30 K/ps from 1,900 to 700 K, at no pressure. Most compositions were cooled more slowly, but those like this one then tend to crystallise. 3 more of this film's cells were dropped for beginning to crystallise. r²SCAN relaxed the cells to zero pressure, though a cube keeps a shear stress of about 1 GPa, and aged them: it put a vacancy (neutral, and +2) or a proton at each O, or a hydride beside each metal atom, relaxed, undid that and relaxed again, and kept any form that was over 0.04 eV lower with no O–O or metal–metal bond. A wider search can still find lower ones. A sputtered or ALD film isn't made so, and its structure may differ.", "known_errors": "At 34 sites r²SCAN's search was repeated with twice the effort and another seed. Of their 50 lowest barriers, 37 stayed within 0.05 eV. The rest moved by a median of 24%, and three several-fold, mostly as the defect began in another form. At the full cutoff and with opposite finite differences, 12 hops' r²SCAN prefactors moved by 0.08 of a decade (root mean square; 20%), but the harmonic approximation itself wasn't tested. Converged again in cells eight times as large, in r²SCAN at the lower cutoff, 61 barriers moved by 0.10 eV (root mean square; 12% of their mean), and most where the defect rearranges the film widely. Nine more had saddles whose filled level lay over r²SCAN's conduction edge or within 0.3 eV of it, and at least four of those ionised. Even with their electrons kept at the defect, the nine fell by 25% on average (17% in HSE06 at those structures), and two by over 75%. At the same structures, 31 r²SCAN barriers differed in VASP by 0.05 eV (root mean square; 6%). Against the RPA at the same structures, 36 barriers of defects with H were on average 12% lower in r²SCAN, and 7 to 8% in HSE06 and DD-PBE0, while HISS's scattered by 12%. For 24 of bare vacancies, the root mean square difference was 5% in HSE06 and DD-PBE0, 10% in r²SCAN and 14% in HISS. ", "lab_check": "We found no measurement of single hops in a film, or of H⁻'s, so only H⁺'s long-range diffusion was tested. For H⁺ in crystalline In₂O₃, HSE06's diffusivity at 450 °C was 6 times the measured one, within our bar of 30 times, but its activation energy was 44% (0.21 eV) too high, which misses our bar of 25%. In amorphous InGaZnO₄, HSE06's diffusivity (a geometric mean of eight cells) was off from four measured ones by a factor of 12 (from the logarithms' root mean square), within the bar of 30, being about 12 times too low at 100 °C and 19 times too high at 400. Its activation energy was 54% (0.44 eV) over the slope through those four, which misses the bar of 25%, and the other methods' were 46 to 68% over. The search was widened after the first comparison, in which HSE06 had a factor of 14 and 61%. The four are from one study, by way of a later paper's figure, of films rich in H whose ratio we took to be 1:1:1, and don't lie on one line: deuterium's slope up to 200 °C is 0.89 eV, and H's from 300 °C is 1.29. In crystalline ZnO, where we set no bar as measured slopes disagree, HSE06's diffusivity at 300 °C was about 85 times two measured ones, which traps may lower. Models of films' anneals and transistors' drift that were built on like calculations have missed their tests against measurements.", "cell": {"atoms": "In18 Zn54 O81", "side_Å": 12.36, "film's_density_g/cm³": 6.03}, "site": "cell 4, site 100, an O that was chosen at random, apart from its cell's others", "charges": [{"charge": "+1", "start": {"hydrogen_is": "a hydroxyl", "hydrogen": [{"nearest_O_Å": 0.97, "next_O_Å": 2.19, "between_those_O_Å": 3.09, "nearest_O's_metals": "Zn at 2.04 Å (5 O), Zn at 2.10 Å (4 O), In at 2.32 Å (6 O)", "Bader_charge_e": 0.56}]}, "search": "15 relaxations at neighbouring places, 22 NEBs and 29 saddles", "hops": [{"hop": "the proton moves to another O", "saddles_on_the_way": 1, "at_the_highest": "H turns on its O", "H_moves_Å": [2.86], "film's_change": {"furthest_move": "O by 0.46 Å", "bonds_broken": "1 Zn–O"}, "saddle": {"its_unstable_mode_moves_most": "H", "hydrogen": [{"nearest_O_Å": 0.973, "next_O_Å": 1.86, "between_those_O_Å": 2.66, "nearest_O's_metals": "Zn at 2.09 Å (4 O), Zn at 2.13 Å (5 O), In at 2.36 Å (6 O)", "Bader_charge_e": 0.56}], "atoms_within_3.5_Å_of_the_moving_H_xyz": "H 0.00 0.00 0.00; O 0.21 -0.44 -0.84; O -1.41 0.94 0.76; Zn -1.38 -1.07 1.42; Zn 1.52 -1.67 0.22; In -1.04 1.47 -1.41; O 0.35 -2.07 1.68; Zn 2.21 1.46 -0.58; Zn -0.07 2.42 1.37; O 0.57 2.67 -0.62; O 2.84 -0.16 0.33; Zn 1.07 -0.91 -2.73; O -2.31 -2.12 0.09; O 1.96 0.93 -2.48; O -2.13 0.03 -2.61", "imaginary_wavenumber_cm⁻¹": 205}, "end": {"hydrogen_is": "a hydroxyl", "hydrogen": [{"nearest_O_Å": 1.019, "next_O_Å": 1.51, "between_those_O_Å": 2.53, "nearest_O's_metals": "Zn at 2.03 Å (4 O), Zn at 2.09 Å (5 O), In at 2.16 Å (5 O)", "Bader_charge_e": 0.6}]}, "end_over_the_start_eV": {"r²SCAN": 0.26, "HSE06": 0.25, "DD-PBE0": 0.25, "HISS": 0.22, "HSE06, relaxed": 0.24}, "barrier_eV": {"r²SCAN": 0.58, "HSE06": 0.58, "DD-PBE0": 0.59, "HISS": 0.6, "HSE06, relaxed": 0.58}, "barrier's_range_across_methods": {"eV": 0.02, "percent_of_their_mean": 4}, "zero-point_change_eV": -0.05, "rates": {"100 °C": {"prefactor_THz": 41.0, "log10_of_the_rate_per_second": {"r²SCAN": 5.8, "HSE06": 5.7, "DD-PBE0": 5.7, "HISS": 5.5, "HSE06, relaxed": 5.8}, "range_in_decades": 0.3, "H's_rate_over_D's": 1.3}, "250 °C": {"prefactor_THz": 33.0, "log10_of_the_rate_per_second": {"r²SCAN": 7.9, "HSE06": 7.9, "DD-PBE0": 7.9, "HISS": 7.7, "HSE06, relaxed": 7.9}, "range_in_decades": 0.2, "H's_rate_over_D's": 1.2}, "400 °C": {"prefactor_THz": 31.0, "log10_of_the_rate_per_second": {"r²SCAN": 9.1, "HSE06": 9.1, "DD-PBE0": 9.1, "HISS": 9.0, "HSE06, relaxed": 9.1}, "range_in_decades": 0.2, "H's_rate_over_D's": 1.2}}}, {"hop": "the proton moves to another O", "saddles_on_the_way": 3, "H_moves_Å": [3.16], "film's_change": {"furthest_move": "Zn by 1.28 Å", "move_over_0.5_Å": "2 Zn", "bonds_broken": "2 Zn–O", "bonds_made": "2 Zn–O"}, "saddle": {"its_unstable_mode_moves_most": "H", "hydrogen": [{"nearest_O_Å": 1.158, "next_O_Å": 1.31, "between_those_O_Å": 2.45, "nearest_O's_metals": "Zn at 2.00 Å (4 O), Zn at 2.02 Å (4 O), In at 2.12 Å (5 O)", "Bader_charge_e": 0.61}], "atoms_within_3.5_Å_of_the_moving_H_xyz": "H 0.00 0.00 0.00; O 1.08 0.19 0.39; O -1.10 -0.17 -0.68; Zn 0.71 1.96 -0.46; Zn -0.73 -2.12 -0.28; Zn -0.42 -0.43 -2.52; Zn 2.43 -1.20 -0.18; O 0.48 1.39 -2.35; O -1.32 -2.03 1.61; O 1.15 -2.65 -0.47; In 1.85 1.02 2.18; O -1.04 2.95 -0.43; In -2.52 1.52 -1.15; Zn -2.82 -0.77 1.36; O 0.45 2.58 1.99; O -3.04 1.17 0.94; Zn -1.68 2.63 1.55", "imaginary_wavenumber_cm⁻¹": 757}, "end": {"hydrogen_is": "a hydroxyl", "hydrogen": [{"nearest_O_Å": 0.975, "next_O_Å": 2.26, "between_those_O_Å": 3.22, "nearest_O's_metals": "Zn at 2.01 Å (5 O), Zn at 2.08 Å (4 O), In at 2.15 Å (5 O)", "Bader_charge_e": 0.59}]}, "end_over_the_start_eV": {"r²SCAN": 0.53, "HSE06": 0.55, "DD-PBE0": 0.55, "HISS": 0.55, "HSE06, relaxed": 0.55}, "barrier_eV": {"r²SCAN": 0.76, "HSE06": 0.83, "DD-PBE0": 0.84, "HISS": 0.97, "HSE06, relaxed": 0.84}, "barrier's_range_across_methods": {"eV": 0.2, "percent_of_their_mean": 24}, "zero-point_change_eV": -0.16, "other_saddles_that_slow_it": [{"over_r²SCAN's_highest_eV": {"r²SCAN": -0.18, "HSE06": -0.25, "DD-PBE0": -0.25, "HISS": -0.36}, "imaginary_wavenumber_cm⁻¹": 205, "zero-point_change_eV": -0.05, "prefactor_THz": {"100 °C": 41.0, "250 °C": 33.0, "400 °C": 31.0}}, {"over_r²SCAN's_highest_eV": {"r²SCAN": -0.19, "HSE06": -0.23, "DD-PBE0": -0.24, "HISS": -0.29}, "imaginary_wavenumber_cm⁻¹": 67, "zero-point_change_eV": -0.03, "prefactor_THz": {"100 °C": 8.2, "250 °C": 7.1, "400 °C": 6.6}}], "rates": {"100 °C": {"prefactor_THz": 1800.0, "log10_of_the_rate_per_second": {"r²SCAN": 4.7, "HSE06": 3.9, "DD-PBE0": 3.8, "HISS": 2.2, "HSE06, relaxed": 3.9}, "range_in_decades": 2.5, "H's_rate_over_D's": 2.9}, "250 °C": {"prefactor_THz": 460.0, "log10_of_the_rate_per_second": {"r²SCAN": 7.0, "HSE06": 6.5, "DD-PBE0": 6.4, "HISS": 5.3, "HSE06, relaxed": 6.5}, "range_in_decades": 1.7, "H's_rate_over_D's": 1.9}, "400 °C": {"prefactor_THz": 230.0, "log10_of_the_rate_per_second": {"r²SCAN": 8.3, "HSE06": 7.9, "DD-PBE0": 7.8, "HISS": 7.0, "HSE06, relaxed": 7.9}, "range_in_decades": 1.2, "H's_rate_over_D's": 1.6}}, "notes": ["Its rates, and H's over D's (in r²SCAN), count the other saddles given too, while the barrier and the prefactor beside them are those of r²SCAN's highest alone. A height over it is from single points at both saddles, as the search left them, with spin tested only at a narrow gap. Relaxed HSE06 takes HSE06's."]}, {"hop": "the proton moves to another O", "saddles_on_the_way": 1, "H_moves_Å": [2.63], "film's_change": {"furthest_move": "Zn by 0.75 Å", "move_over_0.5_Å": "2 Zn", "bonds_broken": "2 Zn–O", "bonds_made": "2 Zn–O"}, "saddle": {"its_unstable_mode_moves_most": "H", "hydrogen": [{"nearest_O_Å": 0.973, "next_O_Å": 2.37, "between_those_O_Å": 2.91, "nearest_O's_metals": "Zn at 2.12 Å (4 O), In at 2.33 Å (6 O), Zn at 2.37 Å (5 O), In at 2.44 Å (6 O)", "Bader_charge_e": 0.59}], "atoms_within_3.5_Å_of_the_moving_H_xyz": "H 0.00 0.00 0.00; O -0.93 0.19 0.23; Zn 0.02 1.55 1.55; O 1.51 0.27 1.81; In -1.09 0.09 -2.20; O 1.40 1.93 -0.74; O 1.00 -0.42 -2.33; Zn -1.42 -2.13 0.36; Zn 2.63 0.81 0.32; O -1.09 -2.07 -1.57; O 1.75 -2.72 0.24; In -3.21 0.61 0.30; In 1.49 -1.91 2.23; In 1.04 -2.53 -1.86; O -0.63 -2.39 2.22", "imaginary_wavenumber_cm⁻¹": 135}, "end": {"hydrogen_is": "a hydroxyl", "hydrogen": [{"nearest_O_Å": 0.972, "next_O_Å": 2.35, "between_those_O_Å": 3.3, "nearest_O's_metals": "Zn at 2.03 Å (4 O), In at 2.19 Å (6 O), In at 2.37 Å (6 O)", "Bader_charge_e": 0.57}]}, "end_over_the_start_eV": {"r²SCAN": 0.69, "HSE06": 0.71, "DD-PBE0": 0.71, "HISS": 0.68, "HSE06, relaxed": 0.71}, "barrier_eV": {"r²SCAN": 0.97, "HSE06": 1.04, "DD-PBE0": 1.04, "HISS": 1.08, "HSE06, relaxed": 1.04}, "barrier's_range_across_methods": {"eV": 0.11, "percent_of_their_mean": 10}, "zero-point_change_eV": -0.07, "rates": {"100 °C": {"prefactor_THz": 190.0, "log10_of_the_rate_per_second": {"r²SCAN": 1.1, "HSE06": 0.2, "DD-PBE0": 0.2, "HISS": -0.3, "HSE06, relaxed": 0.2}, "range_in_decades": 1.5, "H's_rate_over_D's": 1.3}, "250 °C": {"prefactor_THz": 150.0, "log10_of_the_rate_per_second": {"r²SCAN": 4.8, "HSE06": 4.2, "DD-PBE0": 4.2, "HISS": 3.8, "HSE06, relaxed": 4.1}, "range_in_decades": 1.0, "H's_rate_over_D's": 1.2}, "400 °C": {"prefactor_THz": 140.0, "log10_of_the_rate_per_second": {"r²SCAN": 6.9, "HSE06": 6.4, "DD-PBE0": 6.3, "HISS": 6.0, "HSE06, relaxed": 6.3}, "range_in_decades": 0.8, "H's_rate_over_D's": 1.1}}}]}, {"charge": "−1", "start": {"hydrogen_is": "H on metal", "hydrogen": [{"nearest_O_Å": 2.529, "its_metals": "Zn at 1.66 Å (3 O), Zn at 1.74 Å (4 O)", "Bader_charge_e": -0.43}]}, "search": "22 relaxations at neighbouring places, 12 NEBs and 17 saddles", "ionising": "It can give electrons to the conduction band, as it becomes a hydroxyl. In r²SCAN the lowest such way found has its top 1.02 eV over the start. That is only an upper bound, and has no rate, since the band lies well over its true edge at this k-point.", "hops": [{"hop": "H moves among the metals", "saddles_on_the_way": 2, "H_moves_Å": [4.24], "film's_change": {"furthest_move": "O by 1.02 Å", "move_over_0.5_Å": "1 O", "bonds_broken": "1 Zn–O", "bonds_made": "2 Zn–O"}, "saddle": {"its_unstable_mode_moves_most": "H", "hydrogen": [{"nearest_O_Å": 2.388, "its_metals": "Zn at 1.58 Å (3 O)", "Bader_charge_e": -0.4}], "atoms_within_3.5_Å_of_the_moving_H_xyz": "H 0.00 0.00 0.00; Zn -1.34 -0.76 0.38; O -0.28 1.29 1.99; O 2.44 -0.32 0.01; O -1.37 -1.53 -1.54; In 1.95 1.54 -0.76; Zn 1.49 0.50 2.10; Zn 0.01 -0.82 -2.66; O 1.37 0.62 -2.53; Zn -0.02 2.87 1.00; O -3.07 0.06 0.79; In 2.14 -2.32 0.62; Zn -2.29 1.53 1.66; O -1.63 -2.56 1.13; O 0.50 3.08 -0.92; Zn -2.55 -0.14 -2.23", "imaginary_wavenumber_cm⁻¹": 165}, "end": {"hydrogen_is": "H on metal", "hydrogen": [{"nearest_O_Å": 2.409, "its_metals": "Zn at 1.74 Å (4 O), In at 1.92 Å (5 O)", "Bader_charge_e": -0.47}]}, "end_over_the_start_eV": {"r²SCAN": -0.22, "HSE06": -0.22, "DD-PBE0": -0.22, "HISS": -0.09, "HSE06, relaxed": -0.22}, "barrier_eV": {"r²SCAN": 0.47, "HSE06": 0.48, "DD-PBE0": 0.49, "HISS": 0.55, "HSE06, relaxed": 0.49}, "barrier's_range_across_methods": {"eV": 0.08, "percent_of_their_mean": 16}, "zero-point_change_eV": -0.06, "other_saddles_that_slow_it": [{"over_r²SCAN's_highest_eV": {"r²SCAN": -0.02, "HSE06": -0.01, "DD-PBE0": -0.01, "HISS": 0.1}, "imaginary_wavenumber_cm⁻¹": 56, "zero-point_change_eV": -0.11, "prefactor_THz": {"100 °C": 120.0, "250 °C": 69.0, "400 °C": 53.0}}], "rates": {"100 °C": {"prefactor_THz": 16.0, "log10_of_the_rate_per_second": {"r²SCAN": 6.8, "HSE06": 6.6, "DD-PBE0": 6.6, "HISS": 5.2, "HSE06, relaxed": 6.6}, "range_in_decades": 1.6, "H's_rate_over_D's": 1.4}, "250 °C": {"prefactor_THz": 13.0, "log10_of_the_rate_per_second": {"r²SCAN": 8.5, "HSE06": 8.4, "DD-PBE0": 8.4, "HISS": 7.4, "HSE06, relaxed": 8.4}, "range_in_decades": 1.1, "H's_rate_over_D's": 1.3}, "400 °C": {"prefactor_THz": 11.0, "log10_of_the_rate_per_second": {"r²SCAN": 9.5, "HSE06": 9.4, "DD-PBE0": 9.4, "HISS": 8.6, "HSE06, relaxed": 9.3}, "range_in_decades": 0.9, "H's_rate_over_D's": 1.3}}, "notes": ["Its rates, and H's over D's (in r²SCAN), count the other saddle given too, while the barrier and the prefactor beside them are those of r²SCAN's highest alone. A height over it is from single points at both saddles, as the search left them, with spin tested only at a narrow gap. Relaxed HSE06 takes HSE06's."]}, {"hop": "H moves among the metals", "saddles_on_the_way": 1, "H_moves_Å": [3.74], "film's_change": {"furthest_move": "O by 0.91 Å", "move_over_0.5_Å": "2 O", "bonds_broken": "1 In–O and 3 Zn–O", "bonds_made": "1 In–O and 1 Zn–O"}, "saddle": {"its_unstable_mode_moves_most": "H", "hydrogen": [{"nearest_O_Å": 2.124, "its_metals": "Zn at 1.54 Å (4 O)", "Bader_charge_e": -0.35}], "atoms_within_3.5_Å_of_the_moving_H_xyz": "H 0.00 0.00 0.00; Zn 1.22 0.94 0.01; O -1.11 -1.27 -1.29; Zn -1.46 1.21 1.61; O 0.38 0.94 2.35; Zn -2.54 -0.78 -0.19; In 0.06 -0.25 -2.70; Zn 0.01 -2.72 -0.83; O 1.71 1.14 -2.11; O 0.85 2.91 0.30; O -2.88 1.11 0.17; Zn 0.11 -0.81 3.11; O -0.59 -2.30 2.24; O 1.39 -1.96 -2.23; O 3.14 0.79 0.53; Zn 2.40 0.41 2.43"}, "end": {"hydrogen_is": "H on metal", "hydrogen": [{"nearest_O_Å": 2.497, "its_metals": "Zn at 1.64 Å (3 O), Zn at 1.83 Å (4 O)", "Bader_charge_e": -0.45}]}, "end_over_the_start_eV": {"r²SCAN": 0.34, "HSE06": 0.31, "DD-PBE0": 0.31, "HISS": 0.35, "HSE06, relaxed": 0.31}, "barrier_eV": {"r²SCAN": 0.98, "HSE06": 0.99, "DD-PBE0": 0.99, "HISS": 1.01, "HSE06, relaxed": 0.98}, "barrier's_range_across_methods": {"eV": 0.03, "percent_of_their_mean": 3}, "notes": ["It has no rates, as the start or the saddle has another imaginary mode, or the saddle none."]}]}], "note_on_the_runs": "A run of rough relaxations has up to four, with the time of all and the steps of the longest.", "run_times": ["rough r²SCAN relaxations of a search, in our DFT code, 10 runs (154 atoms): 120 to 443 s each on 8 vCPUs (AMD EPYC).", "rough r²SCAN bands, with their saddles and descents, in our DFT code, 34 runs (154 atoms): 163 to 2,103 s each on 8 vCPUs (AMD EPYC).", "r²SCAN saddle search and single point, in our DFT code, 6 runs (154 atoms): 142 to 279 s each on 8 vCPUs (AMD EPYC).", "single points in HSE06, DD-PBE0, HISS, with the search for lower states, in our DFT code, 10 runs (154 atoms): 33 to 40 s each on one H200.", "HSE06 saddle search and single point, in our DFT code, 5 runs (154 atoms): 20 to 37 s each on one H200.", "r²SCAN relaxation and single point, in our DFT code, 5 runs (154 atoms): 108 to 213 s each on 8 vCPUs (AMD EPYC).", "HSE06 relaxation and single point, in our DFT code, 5 runs (154 atoms): 18 to 34 s each on one H200.", "the whole cell's rough r²SCAN force constants, by finite differences, in our DFT code, 6 runs (154 atoms): 132 to 149 s each on one H200.", "the whole cell's rough r²SCAN force constants, by finite differences, in our DFT code, 3 runs (154 atoms): 150 to 186 s each on one H100.", "single points in r²SCAN, HSE06, DD-PBE0, HISS, with the search for lower states, in our DFT code, 5 runs (154 atoms): 37 to 45 s each on one H100."]}